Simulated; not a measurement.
{"formula": "La2IrZn3", "space_group": "Cm", "property": "orbital make-up of the electronic states", "method": {"name": "r²SCAN, with Löwdin's projections of the states", "program": "our DFT code", "known_error": "In our tests on 61 crystals, our DFT code and VASP agreed within 0.05 eV on a centre and 1 point on a share nine times in ten, but another choice of orbitals often changes a share by 10 to 60% of itself, and typically moves a centre by 0.1 eV, or by 0.3 for an early metal's d and 0.7 for a metal's p."}, "notes": ["Our DFT code projects the states on free atoms' orbitals, made orthogonal by Löwdin's method, and our own script averages over energy, so counts and shares are approximate.", "A shell's centre is the mean energy of the middle 80% of its filled states, over all its element's atoms, and its marks are the means around their 10% and 90% points. Its count includes its share of the bonds, so a formally empty shell has one too.", "In our tests against measurement (in arXiv:1505.05245 and arXiv:2007.11150), r²SCAN put the d states of Zn and Cd 1.6 to 3.2 eV too high.", "Energies are from the Fermi level, and states are counted down to −12 eV, or −17 for La 5d and Zn 3d. A shell may have gaps between its marks, so its centre is a mean and needn't be a level. Weight in a distant band can pull a mark far out, and the centre too.", "Densities of states are of both spins, and are converged to about 5%, except beside narrow peaks and in dips. Those at the Fermi level are averaged over about 0.1 eV, so beside a steep edge they take in its tail.", "The rest of the states lies in shells that aren't named, such as most elements' outer s, or in no orbital, as between the atoms. Most metals' empty p shells aren't projected on, so their neighbours' counts and shares take in part of that weight.", "The d shell of La is wide enough to take in part of the neighbours' states, so its weight in the filled states and at the Fermi level can be too high.", "The f shell of La is empty in the free atom, so its count is mixed in from other states, and its weight in the filled states and at the Fermi level depends much on the projection.", "These states are calculated without spin–orbit coupling, which would split Ir 5d."], "values": {"filled_shells": {"La 5d": {"electrons_per_atom": 2.6, "centre_eV": -2.24, "lower_mark_eV": -5.5, "upper_mark_eV": -0.3}, "La 4f": {"electrons_per_atom": 0.2, "centre_eV": -1.53, "lower_mark_eV": -4.2, "upper_mark_eV": -0.2}, "Ir 5d": {"electrons_per_atom": 8.2, "centre_eV": -2.31, "lower_mark_eV": -3.6, "upper_mark_eV": -1.3}, "Zn 3d": {"electrons_per_atom": 9.9, "centre_eV": -7.32, "lower_mark_eV": -7.7, "upper_mark_eV": -7.0}}, "states_at_the_fermi_level_per_eV_per_atom": 0.57, "mean_states_per_eV_per_atom_in_ranges_from_the_fermi_level": {"−1.5 to 0 eV": 0.56, "−0.3 to 0 eV": 0.67, "0 to 0.3 eV": 0.56, "0 to 1.5 eV": 0.7}, "shares_at_the_fermi_level_percent": {"La 5d": 50, "Ir 5d": 10, "La 4f": 6, "Zn 3d": 1, "the rest": 33}, "states_at_the_fermi_level_per_eV_per_atom_of_its_element": {"La 5d": 0.86, "La 4f": 0.1, "Ir 5d": 0.36, "Zn 3d": 0.009}}, "structure": {"cell": {"a": 10.294, "b": 4.425, "c": 7.285, "beta": 129.06}, "sites": [["La", "2a", 0, 0, 0], ["La", "2a", 0.1088, 0, 0.6049], ["Ir", "2a", 0.4059, 0, 0.6333], ["Zn", "2a", 0.3779, 0, 0.2238], ["Zn", "2a", 0.7156, 0, 0.028], ["Zn", "2a", 0.7336, 0, 0.4153]], "relaxed_in": "r²SCAN", "starting_structure": "a calculated one from the Alexandria database"}, "ground_state": {"method": "r²SCAN", "program": "our DFT code", "energy_above_hull_meV_per_atom": 28, "magnetic_order": "none"}, "notes_on_the_results": {"notes": ["Within 1.5 eV of the Fermi level the density of states, per eV and atom and averaged over about 0.1 eV, is highest (1.01) at +1.40 eV. Within 1.5 eV of the Fermi level it is lowest (0.39) at the lower end of that range."]}, "run_times": {"this_property": ["Our DFT code, r²SCAN single point with density of states (6 atoms, 9×9×9 k-mesh, 17×17×17 k-mesh for the density of states): 82 s on 16 vCPUs (AMD EPYC)."]}}